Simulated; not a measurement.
{"series": "Permittivity and gap: rutile TiO₂ with 2 Al for Ti and 1 O vacancy in 16 formula units, in the lowest arrangement found, as a (100) film under biaxial strain", "what_changes": "the strain", "about": "These values are gathered from the members' own records, and the series may have further members that aren't given here. A pair of members is compared in the methods that have both. The methods disagree on it if two put it in opposite orders, each by more than any stated margin, and it's otherwise too close to tell if one is within that margin. Signs are counted likewise. A percentage is null where the mean size is within the margin. Agreement between methods doesn't show that they're right.", "quantities": [{"quantity": "1000 over the static permittivity normal to the film", "methods_and_checks": ["DFT in VASP at 0 K, in small ordered cells, from structures that the learned potential PET-MAD proposed. Each functional has its own relaxations. A ferroelectric cell's permittivity is that of one frozen domain. So a dopant or strain that makes it more polar can lower it here, and yet raise it at room temperature, by bringing the Curie point nearer. No such permittivity has a check against measurements. Of the checks against measurements that bear on such cells, r²SCAN+rVV10 passed 1 and missed 4, as the members' records say. It missed the check of changes with doping and alloying. A doped cell is one arrangement in one shape of cell, either of which can decide the sign of a change. Undoped rutile TiO₂ is much too soft here. Its permittivity in r²SCAN+rVV10 is about 270 along a and 440 along c, against a measured 90 and 167 at room temperature, and 115 and 251 at 4 K (Samara and Peercy). So it probably turns polar too readily with strain or dopants. In PBEsol even the stress-free crystal distorts, by its vibration at (½, ½, ¼), which the real one doesn't."]}, {"quantity": "1000 over the mean static permittivity", "methods_and_checks": ["DFT in VASP at 0 K, in small ordered cells, from structures that the learned potential PET-MAD proposed. Each functional has its own relaxations. A ferroelectric cell's permittivity is that of one frozen domain. So a dopant or strain that makes it more polar can lower it here, and yet raise it at room temperature, by bringing the Curie point nearer. No such permittivity has a check against measurements. Of the checks against measurements that bear on such cells, r²SCAN+rVV10 passed 1 and missed 4, as the members' records say. It missed the check of changes with doping and alloying. A doped cell is one arrangement in one shape of cell, either of which can decide the sign of a change. Undoped rutile TiO₂ is much too soft here. Its permittivity in r²SCAN+rVV10 is about 270 along a and 440 along c, against a measured 90 and 167 at room temperature, and 115 and 251 at 4 K (Samara and Peercy). So it probably turns polar too readily with strain or dopants. In PBEsol even the stress-free crystal distorts, by its vibration at (½, ½, ¼), which the real one doesn't."]}, {"quantity": "the permittivity between fields of ±1 MV/cm normal to the film", "methods_and_checks": ["DFT in VASP at 0 K, in small ordered cells, from structures that the learned potential PET-MAD proposed. Each functional has its own relaxations. Of the checks against measurements that bear on such cells, r²SCAN+rVV10 passed none and missed 1, as the members' records say. A doped cell is one arrangement in one shape of cell, either of which can decide the sign of a change."]}, {"quantity": "the gap, in eV", "methods_and_checks": ["DFT in VASP at 0 K, in small ordered cells, from structures that the learned potential PET-MAD proposed. Each functional has its own relaxations, but for the hybrids and any G₀W₀, which are on the r²SCAN+rVV10 structures. Of the checks against measurements that bear on such cells, HSE06 passed 1 and missed none, as the members' records say. A doped cell is one arrangement in one shape of cell, either of which can decide the sign of a change."], "agreement": {"margin": 0.02, "all methods": {"on_each_pair's_order": {"agree": 4, "disagree": 2, "too_close_to_tell": 4}}, "LDA against r²SCAN+rVV10": {"on_each_pair's_order": {"agree": 6, "disagree": 0, "too_close_to_tell": 4}, "mean_difference": -0.394, "mean_absolute_difference_as_percent_of_the_mean_size": 16.7}, "HSE06 against r²SCAN+rVV10": {"on_each_pair's_order": {"agree": 7, "disagree": 0, "too_close_to_tell": 3}, "mean_difference": 1.19, "mean_absolute_difference_as_percent_of_the_mean_size": 50.5}, "dielectric-dependent hybrid against r²SCAN+rVV10": {"on_each_pair's_order": {"agree": 8, "disagree": 0, "too_close_to_tell": 2}, "mean_difference": 0.994, "mean_absolute_difference_as_percent_of_the_mean_size": 42.1}}}]}